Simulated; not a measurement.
{"formula": "Mg2Pt3Al9", "space_group": "Cmcm", "property": "optical response and colour of a metal", "method": {"name": "r²SCAN", "program": "dft", "known_error": "In our tests on 21 metals, its reflectance near 633 nm missed the measured one by 4 percentage points in the median, but by 19 to 28 in copper, TiN and AuAl₂, and in an earlier test by 38 in VN."}, "notes": ["The spectrum is that of independent particles, without local fields or spin–orbit coupling. The free electrons' damping isn't calculated, but taken as 0.1 eV. The transitions between bands are smeared by 0.1 eV, and their lifetimes, which would smooth peaks and dips, are left out.", "A reflectance is a flat surface's at normal incidence, and the colour is that of its mirror reflection in daylight. They and ε are means over polarisations. The film is free-standing and has that mean ε, and the sunlight is AM1.5G. The sphere is far smaller than the wavelength, and a value for a range is a mean over photon energy.", "The lowest plasmon is taken as the first energy at which ε₁ rises through zero with an ε₂ under 2, or under 5 if that zero is sharp. The strongest peak of energy loss can lie far higher. Over 8 eV ε₁ often grazes zero, so the plasmon can be many eV wide, and another zero could have counted. Its energy hasn't been tested against measurement."], "values": {"unscreened_plasma_energy_of_free_electrons_eV": 3.29, "least_unscreened_plasma_energy_over_polarisations_eV": 2.6, "polarisation_of_plasmon_and_onset": "along b", "lowest_plasmon_eV": 16.58, "interband_onset_eV": null, "reflectance_percent": {"450 nm": 60, "550 nm": 59, "633 nm": 60, "650 nm": 60}, "permittivity_at_633_nm": {"ε1": 3.9, "ε2": 32}, "interband_ε2": {"0.5 eV": 51, "0.75 eV": 36, "1 eV": 33, "1.25 eV": 29, "1.5 eV": 31, "2 eV": 31, "3 eV": 21, "5 eV": 6.7}, "colour_CIELAB": {"L*": 81, "a*": 0, "b*": 0, "C*": 1}, "sunlight_absorbed_by_an_opaque_piece_percent": 40, "daylight_through_a_10_nm_film_percent": 14, "width_of_hyperbolic_range_eV": 0.0, "absorption_of_a_small_sphere_in_water_um2_per_um3": {"400 to 700 nm": 10, "700 to 1350 nm": 3.5}, "mean_interband_ε2_from_800_to_2500_nm": 35}, "structure": {"cell": {"a": 12.958, "b": 7.512, "c": 9.365}, "sites": [["Mg", "8g", 0.1619, 0.166, 0.25], ["Pt", "4a", 0, 0, 0], ["Pt", "8e", 0.3296, 0, 0], ["Al", "4c", 0, 0.8722, 0.25], ["Al", "8f", 0, 0.3307, 0.066], ["Al", "8g", 0.1048, 0.5572, 0.25], ["Al", "16h", 0.1689, 0.1657, 0.5795]], "relaxed_in": "r²SCAN", "starting_structure": "a guess, made by putting other elements into another crystal's structure, and relaxing or resizing it with learned potentials"}, "ground_state": {"method": "r²SCAN", "program": "dft", "energy_above_hull_meV_per_atom": 28, "magnetic_order": "none"}, "notes_on_the_results": {"notes": ["The free electrons' plasma energy is 3.29 eV (3.5 along a, 3.7 along b and 2.6 along c). The plasmon is given for light polarised along b, where the crystal conducts best. That polarisation's ε₁ first rises through zero at 0.81 eV, but with an ε₂ of 41 that is too damped to count as a plasmon. The lowest zero that is sharp, or has little loss, is the plasmon at 16.58 eV.", "For light polarised along b, the ε₂ of the transitions between bands is already over 1 at 0.3 eV, the lowest energy that is looked at, so no onset is given. A clear window, in which it stays under 1 just above the plasmon, is looked for only where the plasmon lies under 5 eV.", "At 633 nm, by axis, ε is −2.5 + 29i along a, −1.3 + 32i along b and 15 + 36i along c. Depending on the polarisation, it reflects 61% along a, 62% along b and 59% along c, a contrast of 3 points.", "The absorption of a small sphere of it in water has no strong, clear peak between 0.5 and 5 eV, but rises to 77 μm² per μm³ by 5 eV. The sphere's plasmon needs ε₁ near −3.5 and a small ε₂.", "From 1.77 eV to 2.54 eV, ε₁ is negative for one polarisation and positive for another, and that is the widest of several such stretches. But to count as hyperbolic it has to be larger in size than ε₂ in both, and no such range is 0.05 eV wide. Within that stretch it comes nearest at 2.37 eV, where ε is −3.3 + 26i along a, −2.2 + 24i along b and 4.4 + 34i along c."]}, "run_times": {"this_property": ["r²SCAN single point with independent-particle optics (28 atoms, 144 k-points, 36-point k-mesh for the optics, 268 bands, k·p interpolation between the k-points): 66 s on 16 vCPUs (AMD EPYC)."]}}